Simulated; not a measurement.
{"formula": "Cr2O3F", "space_group": "Imma", "property": "magnetic ground state among collinear orders", "method": {"name": "r²SCAN+U (U = 1 eV on Cr)", "program": "dft", "known_error": "On oxides and halides with a U in our tests, it told rightly whether a magnet has a net moment or is an antiferromagnet in 158 of 184, missed measured ordered moments by 0.3 μB on average, and gave an order to 10 of 11 that really have none. Its competing phases and elements may have used any of our builds. Put on one zero, their energies agreed within 0.13 meV per atom in nine of ten, but about one magnetic run in fifty ended in another state."}, "notes": ["The moments are spins alone, and a site's is that within a sphere whose radius is about 0.4 of its atom's shortest bond.", "A label such as Cr1 counts that element's sites, in the structure's order.", "The polarisation is averaged over about 0.1 eV."], "caution": "Some of these results are doubtful; see the notes after them.", "structure": {"cell": {"a": 5.876, "b": 6.25, "c": 6.543}, "sites": [["Cr", "4c", 0.25, 0.25, 0.25], ["Cr", "4e", 0, 0.25, 0.7174], ["O", "4e", 0, 0.25, 0.4381], ["O", "8g", 0.25, 0.5555, 0.25], ["F", "4e", 0, 0.25, 0.05]], "relaxed_in": "r²SCAN+U (U = 1 eV on Cr)", "starting_structure": "a calculated one from the Alexandria database"}, "values": {"magnetic_order": "ferromagnetic", "kind_of_order_is_decided_in_this_method": true, "net_moment_μB_per_formula_unit": 5.0, "magnetisation_T": 0.97, "site_moments_μB": {"Cr1": 2.26, "Cr2": 2.02, "O1": -0.1, "O2": -0.1}, "spin_polarisation_at_fermi_level_percent": 100, "whole_band_gap_of_the_insulating_spin_eV": 3.56, "list_of_orders": [{"order": "parallel spins", "energy_meV_per_magnetic_atom": 0}, {"order": "spins opposed in none of the Cr1–Cr1 pairs at 2.94 Å, none of the Cr2–Cr2 pairs at 2.97 Å, half of the Cr1–Cr2 pairs at 3.39 Å, none at 3.46 Å and half at 3.78 Å", "energy_meV_per_magnetic_atom": 23}, {"order": "spins opposed in none of the Cr1–Cr1 pairs at 2.94 Å, none of the Cr2–Cr2 pairs at 2.97 Å, all of the Cr1–Cr2 pairs at 3.39 Å, none at 3.46 Å and all at 3.78 Å", "energy_meV_per_magnetic_atom": 45}, {"order": "spins opposed in all of the Cr1–Cr1 pairs at 2.94 Å, none of the Cr2–Cr2 pairs at 2.97 Å, half of the Cr1–Cr2 pairs at 3.39 Å, half at 3.46 Å and half at 3.78 Å", "energy_meV_per_magnetic_atom": 82}]}, "ground_state": {"method": "r²SCAN+U", "program": "dft", "energy_above_hull_meV_per_atom": 29}, "notes_on_the_results": {"notes": ["By their coarse meshes of k-points, the list's energies can be several meV off.", "This is the lowest state found from 18 collinear starts. The list's distances and energies, per Cr, are from rougher runs with fewer k-points, on the structure relaxed from parallel spins. With the two compared states relaxed and with the full k-points, the best other state of short period (spins opposed in none of the Cr1–Cr1 pairs at 2.94 Å, none of Cr2–Cr2 at 2.97 Å, all of Cr1–Cr2 at 3.39 Å, none at 3.46 Å and all at 3.78 Å) lies 43 meV per Cr higher. An order that turns over less often, as with two layers up and two down, or unevenly, as with one spin in four, lies closer to parallel spins, at +23 meV per Cr in the rougher runs, but isn't counted as the best other state. The list leaves out further states, from +60 up.", "The electrons with a U may settle in several states, and this is the lowest that a search found in this cell.", "It is a half-metal, with its gap in the minority spin.", "The crystal comes out as a metal with its U, which suits insulators: a U favours moments, and an order of charges or orbitals that would open a gap can be missed."]}}